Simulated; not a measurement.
{"material": "amorphous SiO₂/largely crystalline HfO₂ with an oxide layer of 50% Sr and 50% Ti", "family": "dipole layers between amorphous silica and largely crystalline hafnia", "design": {"dopant": "Sr", "codopant": "Ti", "share": 50}, "added_cations_1e14_per_cm2": {"Sr": 3.63, "Ti": 3.63}, "method": "Learned potentials made this structure. NEP89 quenched the two films, and PET-MAD relaxed them, and then, with every mass set to 25 u, melted the middle of the stack at 5000 K, held it at 3200 K for 4.5 ps, cooled it to 1400 K in 9 ps and then to 100 K, and relaxed it. r²SCAN at 500 eV (PAW, Γ point, dipole correction) then relaxed it for up to 12 steps, towards 0.12 eV/Å. Atoms tagged 0 stayed where the potentials put them, and those tagged 2 moved as one body. The undoped stacks' and crystalline oxides' values were calculated beforehand in the DFT code, with the same PAW files. A threshold shift is the vacuum step of a blank, which is the same stack with a layer of HfO₂, less this stack's.", "check_against_measurements": "This method missed its check: for six elements, differences between mean shifts were 0.32 V off, where 0.25 was allowed and predicting no change gives 0.44. That supports a large change's direction, and not its size. The other quantities are unchecked. Measured with Sr alone, in other stacks: the most negative of five caps of unknown dose (Kirsch et al., Applied Physics Letters, 2008), whose shifts were 0.25 to 0.6 V in size (Sivasubramani et al., VLSI Symposium 2007). Measured with Ti alone, in other stacks: about +0.25 V for 1 nm of its oxide (Maeng et al., Applied Physics Letters 96, 082905, 2010).", "limits": "There is no silicon channel, gate metal or fixed charge, and the layer was put at the interface by hand. The potentials have no explicit long-range electrostatics. PET-MAD's energies favour large dipoles more than r²SCAN's do, so it probably exaggerates differences between layers. The slab's free faces can set its gap. The melt's height is fixed by an assumed volume for each oxide, which the added thickness mostly repeats.", "note": "This is one small glass. Its step scatters from glass to glass by 0.6 to 1.2 V, depending on the layer, so only the mean of many is a prediction. A state's shares are as the DFT code divides it among the atoms, and another division would give other shares.", "zero_of_the_shifts": "The blank only adds HfO₂ to HfO₂, which should shift nothing, yet its vacuum step lies 0.26 ± 0.05 V from that of the stack with no layer, for an unknown cause. So the zero of these shifts is unsure by about that much, and those from the blank were mostly more negative than the measured ones.", "threshold_shift_of_all_cells_V": {"mean": -0.597, "standard_error": 0.075, "cells": 128, "mean_from_the_stack_with_no_layer": -0.332}, "r2SCAN": {"vacuum_step_hafnia_less_silica_eV": -1.992, "slab_gap_eV": 3.151, "highest_filled_state_shares": {"Si": 0.0, "O": 0.95, "Hf": 0.05, "Ti": 0.0, "Sr": 0.0}, "lowest_empty_state_shares": {"Si": 0.01, "O": 0.22, "Hf": 0.04, "Ti": 0.73, "Sr": 0.0}, "threshold_shift_V": 0.376, "largest_force_left_eV_per_angstrom": 0.062, "dopants": {"Sr": {"effective_coordination_number": 5.51, "oxygen_bond_angstrom": 2.543, "share_of_its_oxygens_on_Si": 0.42, "share_of_its_oxygens_on_Hf": 0.53}, "Ti": {"effective_coordination_number": 4.01, "oxygen_bond_angstrom": 1.84, "share_of_its_oxygens_on_Si": 0.62, "share_of_its_oxygens_on_Hf": 0.25}}, "Si_O_Si_bridges": 40, "oxygens_on_one_Si": 16, "O_O_bonds": 0}, "structure_from_the_learned_potentials": {"cell_angstrom": [10.5, 10.5, 29.0], "elements": "Si O Si O O O O O O Si O O O O Si Si O Si O Si O O O O Si O Si Si O O Si O O Si Si Si O O O Si O Si O O O Si Si Si Si O O O O O O O O O O O Si Si O O Si O O Si O O O O Hf O O O O O O O O O O O Hf Hf Hf O Hf O O O O O Hf Hf O O Hf O Hf O O O Hf O O O O Hf Hf O O Hf O O O O Hf Hf O O Hf Hf O O Hf O O Hf O O O Hf Hf O O O Hf O Hf O Hf O Ti O Ti O O O Sr O O Ti Ti Sr O Sr O O Sr O O O", "tags": "11101010110010101110000110000110000010011010110111100110111000100001110011112122211211121222111221212222121122212221211121121112211112211221222211111111111111111111", "positions_angstrom": [[6.322, 9.882, 10.744], [10.28, 1.027, 10.252], [1.97, 10.237, 13.601], [9.895, 1.526, 6.158], [6.066, 2.872, 12.524], [2.95, 8.216, 5.436], [1.083, 10.43, 12.231], [3.954, 6.67, 8.861], [0.105, 2.409, 12.657], [0.694, 1.347, 11.582], [7.539, 0.433, 5.39], [5.524, 9.154, 5.361], [3.95, 6.691, 12.267], [8.316, 4.594, 7.802], [7.568, 8.48, 13.006], [4.426, 3.384, 8.684], [0.887, 9.881, 14.798], [7.219, 4.385, 9.004], [1.821, 2.128, 10.648], [0.412, 2.685, 6.701], [1.203, 8.597, 7.347], [1.874, 0.763, 8.325], [1.94, 2.366, 6.285], [7.283, 5.717, 9.929], [8.215, 5.986, 11.227], [10.326, 4.081, 6.136], [7.068, 9.426, 5.831], [8.041, 10.284, 8.431], [0.317, 2.795, 8.33], [5.527, 8.752, 9.911], [5.766, 2.252, 16.655], [9.375, 7.399, 7.382], [2.1, 6.208, 6.93], [9.219, 7.242, 5.764], [4.06, 9.236, 6.091], [2.875, 1.327, 7.135], [2.672, 1.141, 13.875], [3.12, 4.274, 8.356], [8.546, 5.795, 5.439], [10.488, 2.961, 14.163], [8.858, 9.46, 13.325], [1.636, 7.568, 6.158], [8.035, 7.465, 11.823], [5.764, 4.244, 8.331], [7.252, 3.101, 10.064], [5.99, 2.485, 10.929], [8.265, 1.59, 6.267], [4.19, 8.27, 9.128], [0.466, 6.71, 10.45], [4.611, 3.095, 10.283], [7.744, 10.042, 9.976], [0.289, 7.352, 5.231], [3.415, 0.221, 6.092], [9.736, 5.728, 10.761], [3.017, 8.69, 10.164], [9.588, 9.929, 8.095], [7.897, 4.903, 12.366], [5.743, 0.891, 10.761], [2.972, 8.97, 13.403], [7.849, 1.303, 7.845], [10.303, 8.498, 8.145], [2.657, 5.803, 8.405], [1.482, 5.905, 9.49], [7.112, 9.356, 7.463], [8.732, 4.411, 6.258], [4.313, 8.902, 7.642], [8.168, 8.371, 5.23], [0.954, 1.683, 9.295], [4.469, 2.148, 15.78], [10.461, 8.038, 9.671], [4.19, 2.051, 7.781], [7.878, 3.098, 5.765], [2.525, 10.008, 19.244], [9.044, 3.672, 14.442], [6.214, 0.978, 17.656], [8.012, 0.471, 15.604], [0.757, 4.273, 23.769], [4.236, 5.945, 20.103], [4.259, 4.273, 23.769], [0.758, 9.522, 23.77], [9.51, 1.864, 21.76], [4.405, 0.543, 20.132], [8.106, 5.948, 20.097], [7.759, 9.521, 23.769], [7.81, 10.065, 17.432], [0.38, 8.334, 17.241], [5.776, 7.619, 19.31], [4.26, 9.521, 23.769], [2.376, 6.884, 19.671], [6.009, 9.839, 21.95], [6.007, 1.866, 21.76], [9.51, 9.838, 21.949], [10.238, 1.686, 15.195], [7.02, 2.842, 15.762], [1.886, 5.141, 16.314], [2.508, 8.371, 23.34], [4.255, 7.081, 23.707], [0.294, 3.174, 19.521], [9.51, 3.122, 23.342], [9.281, 4.157, 17.157], [4.259, 5.706, 22.239], [7.761, 4.272, 23.77], [7.761, 7.08, 23.71], [4.26, 1.832, 23.717], [9.186, 7.854, 19.845], [2.508, 4.59, 21.951], [3.87, 8.458, 19.426], [2.468, 3.815, 17.877], [9.51, 4.586, 21.947], [6.009, 3.121, 23.343], [9.51, 8.37, 23.341], [6.536, 8.564, 17.575], [0.759, 7.08, 23.714], [4.26, 0.459, 22.244], [2.503, 7.117, 21.756], [1.054, 8.381, 19.422], [0.76, 1.831, 23.715], [2.774, 1.303, 18.424], [4.343, 4.765, 18.416], [2.253, 2.64, 19.684], [2.511, 1.869, 21.762], [9.417, 9.535, 18.604], [9.421, 1.581, 19.634], [2.509, 3.123, 23.344], [0.911, 0.682, 20.123], [2.86, 6.253, 17.875], [9.438, 4.727, 19.16], [6.01, 4.589, 21.952], [6.01, 7.114, 21.758], [5.832, 1.874, 19.632], [7.396, 8.505, 20.021], [9.232, 8.884, 16.147], [8.187, 3.212, 19.582], [7.76, 0.456, 22.242], [0.758, 5.708, 22.24], [9.58, 6.825, 18.156], [4.198, 3.312, 19.922], [7.759, 1.83, 23.712], [0.76, 0.459, 22.243], [0.717, 5.745, 20.109], [7.761, 5.706, 22.24], [9.512, 7.114, 21.758], [6.009, 8.371, 23.34], [2.51, 9.842, 21.953], [8.796, 2.619, 16.269], [9.136, 1.453, 17.65], [7.196, 3.935, 13.687], [1.952, 9.59, 17.376], [6.45, 9.431, 12.286], [1.239, 3.764, 14.794], [2.149, 1.335, 16.194], [0.898, 6.838, 16.084], [5.831, 6.08, 18.016], [9.48, 10.185, 14.817], [2.824, 7.896, 11.845], [7.69, 6.537, 16.302], [7.593, 0.735, 20.067], [3.784, 3.332, 13.719], [3.506, 5.231, 15.38], [1.168, 7.123, 11.832], [4.633, 7.18, 14.489], [6.991, 7.808, 14.326], [5.668, 3.279, 17.939], [6.22, 5.062, 14.504]]}, "structure_after_r2SCAN": {"cell_angstrom": [10.5, 10.5, 29.0], "elements": "Si O Si O O O O O O Si O O O O Si Si O Si O Si O O O O Si O Si Si O O Si O O Si Si Si O O O Si O Si O O O Si Si Si Si O O O O O O O O O O O Si Si O O Si O O Si O O O O Hf O O O O O O O O O O O Hf Hf Hf O Hf O O O O O Hf Hf O O Hf O Hf O O O Hf O O O O Hf Hf O O Hf O O O O Hf Hf O O Hf Hf O O Hf O O Hf O O O Hf Hf O O O Hf O Hf O Hf O Ti O Ti O O O Sr O O Ti Ti Sr O Sr O O Sr O O O", "tags": "11101010110010101110000110000110000010011010110111100110111000100001110011112122211211121222111221212222121122212221211121121112211112211221222211111111111111111111", "positions_angstrom": [[6.327, 9.855, 10.746], [10.268, 1.014, 10.244], [1.959, 10.199, 13.576], [9.895, 1.526, 6.158], [6.064, 2.84, 12.511], [2.95, 8.216, 5.436], [1.078, 10.382, 12.204], [3.954, 6.67, 8.861], [0.078, 2.336, 12.685], [0.683, 1.31, 11.578], [7.539, 0.433, 5.39], [5.524, 9.154, 5.361], [3.96, 6.7, 12.182], [8.316, 4.594, 7.802], [7.596, 8.428, 12.992], [4.426, 3.384, 8.684], [0.897, 9.828, 14.784], [7.221, 4.367, 8.998], [1.81, 2.107, 10.66], [0.412, 2.685, 6.701], [1.203, 8.597, 7.347], [1.874, 0.763, 8.325], [1.94, 2.366, 6.285], [7.28, 5.684, 9.942], [8.236, 5.938, 11.221], [10.326, 4.081, 6.136], [7.068, 9.426, 5.831], [8.041, 10.284, 8.431], [0.317, 2.795, 8.33], [5.513, 8.738, 9.925], [5.74, 2.102, 16.662], [9.375, 7.399, 7.382], [2.1, 6.208, 6.93], [9.219, 7.242, 5.764], [4.06, 9.236, 6.091], [2.875, 1.327, 7.135], [2.628, 1.116, 13.856], [3.12, 4.274, 8.356], [8.546, 5.795, 5.439], [10.475, 2.871, 14.198], [8.89, 9.402, 13.304], [1.636, 7.568, 6.158], [8.062, 7.414, 11.816], [5.764, 4.244, 8.331], [7.248, 3.07, 10.051], [5.988, 2.456, 10.913], [8.265, 1.59, 6.267], [4.183, 8.267, 9.122], [0.461, 6.698, 10.44], [4.61, 3.076, 10.28], [7.743, 10.026, 9.975], [0.289, 7.352, 5.231], [3.415, 0.221, 6.092], [9.749, 5.687, 10.738], [2.992, 8.702, 10.13], [9.588, 9.929, 8.095], [7.933, 4.852, 12.365], [5.74, 0.862, 10.776], [2.988, 8.956, 13.376], [7.849, 1.303, 7.845], [10.303, 8.498, 8.145], [2.657, 5.803, 8.405], [1.485, 5.905, 9.487], [7.112, 9.356, 7.463], [8.732, 4.411, 6.258], [4.313, 8.902, 7.642], [8.168, 8.371, 5.23], [0.947, 1.677, 9.296], [4.436, 2.036, 15.79], [10.45, 8.028, 9.671], [4.19, 2.051, 7.781], [7.878, 3.098, 5.765], [2.503, 9.87, 19.257], [9.028, 3.585, 14.464], [6.188, 0.819, 17.643], [7.998, 0.336, 15.589], [0.748, 4.138, 23.781], [4.232, 5.817, 20.126], [4.25, 4.139, 23.781], [0.749, 9.388, 23.782], [9.501, 1.729, 21.772], [4.401, 0.405, 20.145], [8.105, 5.815, 20.12], [7.749, 9.387, 23.781], [7.803, 9.925, 17.416], [0.353, 8.207, 17.262], [5.775, 7.488, 19.32], [4.251, 9.387, 23.781], [2.378, 6.747, 19.679], [6.0, 9.705, 21.962], [5.998, 1.732, 21.772], [9.501, 9.704, 21.961], [10.213, 1.599, 15.229], [6.98, 2.69, 15.751], [1.948, 5.047, 16.301], [2.499, 8.237, 23.352], [4.246, 6.947, 23.719], [0.285, 3.031, 19.472], [9.5, 2.988, 23.354], [9.172, 4.038, 17.173], [4.25, 5.572, 22.251], [7.752, 4.138, 23.782], [7.752, 6.946, 23.722], [4.251, 1.698, 23.728], [9.177, 7.72, 19.857], [2.499, 4.456, 21.963], [3.85, 8.321, 19.423], [2.502, 3.681, 17.86], [9.501, 4.452, 21.959], [6.0, 2.987, 23.355], [9.501, 8.236, 23.352], [6.53, 8.425, 17.592], [0.75, 6.946, 23.725], [4.251, 0.325, 22.256], [2.494, 6.983, 21.768], [1.045, 8.24, 19.436], [0.751, 1.697, 23.727], [2.758, 1.167, 18.447], [4.372, 4.63, 18.451], [2.256, 2.523, 19.678], [2.502, 1.735, 21.773], [9.399, 9.4, 18.609], [9.416, 1.442, 19.639], [2.5, 2.989, 23.356], [0.888, 0.538, 20.139], [2.898, 6.101, 17.895], [9.415, 4.588, 19.17], [6.001, 4.455, 21.963], [6.001, 6.98, 21.77], [5.831, 1.723, 19.644], [7.389, 8.367, 20.044], [9.239, 8.763, 16.144], [8.181, 3.075, 19.618], [7.751, 0.322, 22.254], [0.749, 5.574, 22.252], [9.558, 6.691, 18.165], [4.197, 3.181, 19.944], [7.75, 1.696, 23.724], [0.751, 0.324, 22.255], [0.719, 5.604, 20.118], [7.752, 5.571, 22.252], [9.503, 6.98, 21.77], [6.0, 8.237, 23.351], [2.501, 9.708, 21.964], [8.744, 2.497, 16.282], [9.068, 1.322, 17.66], [7.218, 3.872, 13.665], [1.916, 9.47, 17.393], [6.475, 9.385, 12.284], [1.225, 3.661, 14.842], [2.142, 1.239, 16.212], [0.901, 6.707, 16.132], [5.863, 5.928, 18.057], [9.489, 10.083, 14.822], [2.81, 7.899, 11.805], [7.699, 6.395, 16.296], [7.586, 0.6, 20.077], [3.798, 3.24, 13.708], [3.516, 5.186, 15.297], [1.159, 7.108, 11.826], [4.683, 7.131, 14.389], [7.036, 7.743, 14.311], [5.661, 3.119, 17.951], [6.255, 4.984, 14.516]]}, "run_times": ["melt and quench of 2 cells with the learned potential PET-MAD, 64 runs (164 atoms): 2,207 to 5,026 s each on 4 vCPUs (AMD EPYC, Intel Xeon).", "r²SCAN relaxation, 128 runs (164 atoms): 118 to 1,129 s each on 16 vCPUs (AMD EPYC, Intel Xeon).", "HSE06 single point, 4 runs (164 atoms): 443 to 894 s each on 16 vCPUs (AMD EPYC, Intel Xeon)."]}